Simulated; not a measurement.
{"formula": "Bi2O3", "space_group": "Pccn", "property": "point defect", "of": {"defect": "Eu on Bi's site"}, "method": {"name": "r²SCAN supercell at one k-point, searched from several starting structures in PBEsol, relaxed in VASP, given its energies by single points in our DFT code, corrected for its size, and set against HSE06's band edges", "program": "VASP 6.6.1 for the supercells' structures, with our DFT code for their energies, our DFT code for the band edges and the permittivity, and pydefect 0.10.1 for the correction", "known_error": "Levels of a 4f shell weren't checked against measurement, but in r²SCAN Eu's lay 1.1 and 2.9 eV nearer the valence band, in two crystals, than an empirical model of spectra puts them; formation energies were 0.5 eV off for Schottky and Frenkel pairs, nearly all in halides, and a like calculation of neutral oxygen vacancies was 0.8 eV off. All those tests but the oxygen vacancies' had VASP's energies for the supercells, and not our DFT code's. The cells weren't relaxed again in our DFT code, which would usually change the energies only slightly. A capture's relaxation and emission peak are more sensitive to that."}, "notes": ["Charges from +2 to −2 were calculated, in a supercell of 80 atoms whose images lie 11.2 Å apart. There, at one mean-value k-point, away from Γ, VASP relaxed 14 defect structures with PBEsol, and then, with r²SCAN, the best at each charge that the defect held. A relaxation stops, often at its first step in the second functional, once it is predicted to gain under 4 meV more in the first or 8 meV in the second, and that gain is counted. One that runs out of steps may have up to 50 meV left. The size correction (after Kumagai and Oba) uses a static permittivity of 15 to 63 by axis.", "Where Eu has a partly filled d or f shell, its levels are less sure, since r²SCAN misplaces such a shell. Spin–orbit coupling is left out, though it is strong in the f shell of Eu.", "O₂ is taken as no richer than at 1000 K and 1 bar, and all else is at 0 K."], "caution": "Some of these results are doubtful; see the notes after them.", "values": {"host_band_gap_eV": 3.27, "stable_charges": null, "transition_levels": [{"charges": "0/-1", "above_valence_band_eV": 2.26, "below_conduction_band_eV": 1.02}], "formation_energy_with_fermi_level_at_valence_band_top_eV": {"+2": null, "+1": 1.42, "0": 1.36, "-1": 3.62, "-2": 7.31}, "formation_energy_with_fermi_level_in_mid_gap_eV": 1.36, "growth_for_these_energies": {"favours_the_defect": "most", "chemical_potentials_from_elements_at_0_K_eV": {"Eu": -4.9, "Bi": 0.0}, "in_equilibrium_with": ["solid Eu₃Bi₅O₁₂ (structure by analogy)"]}, "unpaired_electrons": {"0": 6, "-1": 7}, "capture_of_a_carrier": {"charge_before": -1, "captures": "hole", "zero_phonon_line_eV": 2.26, "relaxation_energy_eV": null, "mean_phonon_energy_meV": null, "huang_rhys_factor": null, "classical_barrier_to_nonradiative_capture_eV": null, "emission_peak_if_radiative_eV": null, "emission_width_at_300_K_eV": null}}, "structure": {"cell": {"a": 5.118, "b": 12.689, "c": 5.602}, "sites": [["Bi", "8e", 0.0418, 0.1261, 0.1823], ["O", "4c", 0.25, 0.25, 0.4902], ["O", "8e", 0.1256, 0.0575, 0.8343]], "relaxed_in": "r²SCAN", "starting_structure": "a measured one from the Crystallography Open Database"}, "ground_state": {"method": "r²SCAN", "program": "our DFT code", "energy_above_hull_meV_per_atom": 0, "magnetic_order": "none"}, "notes_on_the_results": {"notes": ["Aligned by the mean electrostatic potential, HSE06's valence-band top lies 0.44 eV below r²SCAN's, and its conduction-band bottom 0.17 eV above r²SCAN's, whose gap is 2.67 eV with the supercell's settings. These values leave out spin–orbit coupling, which narrows the ground state's gap by 0.09 eV. Unless it is said below, a deep level stays put while those edges move, so its depth changes by that edge's shift.", "The formation energies and levels are from single points in our DFT code with r²SCAN, at the same k-point, on the structures that VASP relaxed: the perfect cell's and the defect's at charges of +2, +1, 0, −1 and −2. The elements' energies are our DFT code's too, as the chemical potentials are. The structures, the spins, the orbitals that decide which states count and the relaxation that follows a capture are VASP's. So are r²SCAN's own gap and band edges above.", "It isn't known whether the defect can turn positive.", "At a charge of 0, with six unpaired electrons and 97% of the atoms' spin on one Eu, it has 5 O at 2.20 to 2.44 Å, where Bi had 5 O at 2.09 to 2.57 Å. At a charge of −1, with seven unpaired electrons and 97% of the atoms' spin on one Eu, it has 5 O at 2.30 to 2.53 Å, where Bi had 5 O at 2.09 to 2.57 Å.", "At a charge of −1 the defect can capture a hole from the valence-band top, which frees 2.26 eV. The energy that the atoms then give to phonons is uncertain, since before they move the captured carrier may lie partly in a band, so it isn't given, and nor is what follows from it. Any error in HSE06's gap passes into these energies. Transitions within Eu's own d or f shells weren't calculated.", "At a charge of +2, +1 and −2, where it isn't stable, the last carriers may be the band's own, which only so small a cell holds near the defect. Each charge's spin was set by Hund's rule. An electron that might trap itself beside it wasn't sought. Only the nearest neighbours are listed, so longer bonds may be left out. In such a compound of Bi, HSE06's gap may be too wide as well as too narrow, and the levels' depths err with it. The edges' error also passes into the formation energies of charged states, and of those with a shallow or localised carrier.", "Another form of this crystal is 3 meV per atom lower, so this one may be unstable to a distortion that this supercell can't hold.", "With two or more holes, this defect may have a lower structure than the search found, since the atoms around it can then bond or move in more ways than were tried. So the values that this is likeliest to change aren't given, and the others are for the structures that were found.", "The remaining notes are on the crystal's structure and ground state.", "Without spin–orbit coupling, a wide gap in r²SCAN of an oxide of Bi is typically within about 10% of the measured edge of absorption."]}, "run_times": {"this_property": ["Our DFT code, r²SCAN single point, 7 runs: from 14 s (20 atoms, 24 k-points) to 3.3 min (80 atoms, 1 k-point, spin-polarised) on 4 vCPUs, summing to 11 min.", "Our DFT code, HSE06 single point (20 atoms, 24 k-points): 51 s on 16 vCPUs (AMD EPYC).", "Our DFT code, r²SCAN single point with band energies (20 atoms, 64 k-points, bands at 4 k-points): 18 s on 4 vCPUs (AMD EPYC).", "Our DFT code, r²SCAN DFPT Γ-point phonons, permittivity and Born charges with their ground state (20 atoms, 48 k-points, further k-points of its own for the field's response): 1.7 min on 16 vCPUs (AMD EPYC).", "Our DFT code, r²SCAN DFPT Γ-point phonons with their ground state (20 atoms, 168 k-points): 2.4 min on 16 vCPUs (AMD EPYC).", "pydefect, finite-size charge corrections, 18 runs: 2 to 3 s each on 4 vCPUs, summing to 41 s.", "Its runs, timed or not, include those on the perfect crystal, and any on an element, but not those behind its hull of competing phases."]}}